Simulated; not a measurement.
{"material": "amorphous Al₀.₈Mg₀.₂O₁.₄ on monolayer MoSe₂", "family": "amorphous insulators on monolayer channels", "design": {"channel": "MoSe2", "host": "Al", "guest": "Mg", "share": 0.2, "nitrogen": 0}, "what": "band alignment of amorphous Al₀.₈Mg₀.₂O₁.₄ and monolayer MoSe₂, as the mean of 11 stacks", "method": "A stack is periodic, with one perfect trigonal prismatic sheet of 12 formula units between the two faces of a film of the insulator. The film was melted and quenched alone by the learned potential PET-MAD, with every mass set to 25 u, and four hydrogens on each face, which extra anions balance (two H₂O in an oxide). Restraints kept it within 21 Å, the anions apart, and each hydrogen on an anion near its face. That potential, with D3's dispersion, laid the sheet on the film and set the stack's height. Then r²SCAN+rVV10 relaxed its atoms for up to about eight steps at Γ, and r²SCAN at one other k-point lined up the sheet and the film's middle by the potentials at their atoms. The insulator's edges are medians over 6 cells of the glass alone, which PET-MAD quenched and r²SCAN relaxed. They are from PBE0 with 1/ε∞ of exact exchange, in one snapshot of PET-MAD's zero-point and 300 K vibrations. The sheet is cut from the 2H crystal, as r²SCAN+rVV10 relaxes that. Its edges are the free sheet's in HSE06, each moved as spin–orbit coupling moves r²SCAN's. The code is our DFT code, but for the crystal, the spin–orbit shifts and the glass's ε∞, which are VASP's. VASP is version 6.6.1, in our patched build r9 for the channel, and our patched build r10 for the permittivity. Stacks and cells of the glass are tested by their structures, with limits of our own, and those that fail are left out of the means. A stack fails if its film flew apart in the melt, if its film is polarised, if it holds a molecule of N₂, or if it partly crystallised. A cell of the glass fails for either of the last two reasons, and also counts as partly crystallised if neighbouring cations' bond-order vectors q₆ overlap by over 0.5 on average. One with a bond between two anions is also run in r²SCAN on 2×2×2 k-points, and fails unless it has a gap of at least 0.5 eV there. Any that fail several tests are counted under only one. The method's own check against measurements was made without these tests. A film counts as polarised if its ions' formal charges, such as −2 for O, add up to a dipole of over 15 e Å, or if its potential varies by over 1 eV with depth. That potential is r²SCAN's at the atoms, less the bulk glass's, averaged over each of six layers 3 Å deep, and without the part that the two surfaces share in the median of this design's films. PET-MAD gives forces in two ways, as the gradient of its energy and by a quicker direct prediction, which needn't agree with it. The glass alone was quenched with the gradient. The stacks, and the glasses in the method's own check against measurements, were quenched with the direct forces. The optical permittivity is from r²SCAN in VASP.", "check_against_measurements": {"summary": "This method failed its check, against 20 barriers for holes by photoemission on MoS₂ and WS₂ of one or more layers. A change of insulator was 1.31 eV off (root mean square), where 0.5 was allowed and predicting no change gives 1.28. The values were 1.0 eV off, and the worst, one each of TiO₂ and ZnO, 2.5 eV. Three changes of channel on silica were 0.95 eV off, against 0.57. Six conduction edges by internal photoemission were from 0.4 eV too low to 1.4 eV too high. These figures are from before hydrogen was tethered to the anions in the melt. The channel's gap, which the barrier for electrons subtracts, is unchecked, as are the density, the permittivity and the bonds.", "properties": {}}, "caveats": ["A stack has a gap if r²SCAN gives it over 0.3 eV at its one k-point. The others are averaged in, and the mean is unsound if they are the majority.", "By our own rule, a cell is partly crystallised if its cations' strongest Bragg peak is over half a perfect crystal's. Glassy ones have 0.15 to 0.4 of it, and some lie between.", "The hybrid's gaps of these glasses can miss those of real films by about 2 eV either way. Silica's is 9.9 eV against a measured 8.9 (Afanas'ev and Stesmans, 2000).", "The quick quench leaves defects in some films, such as molecules of water, or silicon with under four anions."], "caution": "Some of these results are doubtful; see the notes after them.", "percent_of_stacks_with_a_gap": 100.0, "channel_gap_ev": 1.799, "values": {"electron_barrier_ev": 2.058, "hole_barrier_ev": 3.057, "insulator_gap_ev": 6.913, "density_g_cm3": 2.905, "optical_permittivity": 2.667}, "standard_errors_of_sampling": {"electron_barrier_ev": 0.13, "hole_barrier_ev": 0.13, "insulator_gap_ev": 0.051, "density_g_cm3": 0.024, "optical_permittivity": 0.012}, "standard_deviation_between_stacks_ev": 0.416, "with_the_glass_edges_from": {"r2scan": {"electron_barrier_ev": 1.235, "hole_barrier_ev": 1.109}, "hse06": {"electron_barrier_ev": 1.455, "hole_barrier_ev": 1.964}, "dielectric_dependent_pbe0_at_rest": {"electron_barrier_ev": 2.177, "hole_barrier_ev": 3.236}}, "tests_of_the_structures": {"stacks": {"calculated": 16, "passed": 11, "polarised": 5}, "cells_of_the_glass": {"calculated": 6, "passed": 6}}, "estimate_for_four_sheets": {"how": "No such stack was calculated. Four free sheets' edges are placed by the potentials at their outermost sheet's atoms, in the monolayer's line-up. They are from a 6×6 k-mesh, which can widen the gap by about 0.1 eV.", "electron_barrier_ev": 2.097, "hole_barrier_ev": 3.278, "channel_gap_ev": 1.539}, "definitions": "The barrier for holes is the channel's valence edge less the insulator's, and that for electrons is the insulator's conduction edge less the channel's. By our own rule, the glass's valence edge passes over one filled level for every 20 anions, which in oxides usually puts it 0.2 to 0.7 eV under the highest, and with nitrogen can put it further. Its conduction edge passes over up to as many empty levels that are spread over fewer than ten atoms.", "notes_on_the_results": {"caveats": ["The barriers rest on the dipoles of the film's faces, which the potential and the assumed amount of hydrogen set, and the standard errors leave that out. The potential feels no long-range field, and nothing keeps a film unpolarised. So a stack's barriers are for the film's middle, between faces whose own can differ by up to 1 eV in the stacks that count. An insulator that is grown on a sheet may meet it quite differently, and its screening of the sheet's gap isn't included."]}, "run_times": ["r²SCAN and HSE06 on the channel in our DFT code, 2 runs (3 to 12 atoms): 10 to 58 s each on 16 vCPUs (AMD EPYC).", "melt and quench of the film with PET-MAD, 16 runs (156 atoms): 2,537 to 3,203 s each on 4 vCPUs (AMD EPYC).", "relaxation of the sheet on the film with PET-MAD and D3, 16 runs (192 atoms): 415 to 857 s each on 4 vCPUs (AMD EPYC).", "r²SCAN+rVV10 relaxation of the stack in our DFT code, 16 runs (192 atoms): 64 to 201 s each on 16 vCPUs (AMD EPYC, Intel Xeon).", "melt, quench and vibrations of the glass with PET-MAD, on its energy's gradient, 6 runs (120 atoms): 5,809 to 6,019 s each on 4 vCPUs (AMD EPYC).", "r²SCAN relaxation of the glass in our DFT code, 6 runs (120 atoms): 62 to 354 s each on 16 vCPUs (AMD EPYC, Intel Xeon).", "levels of the glass in our DFT code, once with HSE06 and twice with dielectric-dependent PBE0, 6 runs (120 atoms): 157 to 385 s each on 16 vCPUs (AMD EPYC, Intel Xeon)."]}